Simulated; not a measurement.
{"formula": "LiTaO3", "space_group": "R3c", "property": "the elastic constants, and the bulk, shear and Young's moduli, in HSE06+D3", "method": {"name": "small strains in HSE06, starting from the crystal as relaxed in HSE06+D3", "program": "dft", "run_in": "HSE06+D3", "as_run": ["The DFT code strained the relaxed crystal in HSE06+D3. Its stresses are corrected for a coarse k-mesh by runs of r²SCAN+rVV10."], "in_general": "The crystal is relaxed in HSE06, with D3 dispersion if its ground state is in HSE06+D3 or has layers, chains or molecules, and strained slightly along each independent direction, in its magnetic order. Each cell's atoms are relaxed on a coarse k-mesh, and r²SCAN's change of stress on a fine one corrects for that, except in magnetic, correlated or nearly gapless insulators. The moduli are Hill's means at 0 K. The DFT code relaxes the crystal and each strained cell's atoms, and gives the stresses. Our own scripts combine them and fit the constants."}, "notes": ["The DFT code strained the relaxed crystal in HSE06+D3. Its stresses are corrected for a coarse k-mesh by runs of r²SCAN+rVV10."], "structure": {"cell": {"a": 5.077, "c": 13.685}, "sites": [["Li", "6a", 0, 0, 0], ["Ta", "6a", 0, 0, 0.2163], ["O", "18b", 0.0435, 0.3451, 0.2853]], "relaxed_in": "HSE06+D3", "starting_structure": "a measured one from the Crystallography Open Database"}, "values": {"bulk_modulus_in_HSE06+D3_in_GPa": 145, "shear_modulus_in_HSE06+D3_in_GPa": 100, "Young's_modulus_in_HSE06+D3_in_GPa": 245}, "notes_on_the_results": {"notes": ["Elastic constants in GPa (atoms relaxed under strains of about 1%, x along a and y in the plane of a and b): C₁₁ = 261, C₁₂ = 60.6, C₁₃ = 93.1, C₃₃ = 301, C₄₄ = 107, C₁₄ = −11.3.", "A polycrystal, by Hill's mean: bulk modulus 145 GPa, shear modulus 100 GPa, Young's modulus 245 GPa, Poisson's ratio 0.22.", "Held at HSE06+D3's lattice and not its own, and with its atoms relaxed, r²SCAN+rVV10 gives a bulk modulus of 152 GPa and a shear modulus of 99.1 GPa."]}, "run_times": {"this_calculation": ["r²SCAN+rVV10 relaxation in a fixed cell for the elastic constants (10 atoms, 6×6×6 k-mesh, 4 steps): 10 s on 4 vCPUs (AMD EPYC).", "r²SCAN+rVV10 relaxation in a fixed cell for the elastic constants, 4 runs (10 atoms, 6×6×6 k-mesh): from 7 s (5 steps) to 10 s (6 steps) on 16 vCPUs (AMD EPYC), summing to 35 s.", "HSE06+D3 relaxation in a fixed cell for the elastic constants, 4 runs (10 atoms, 3×3×3 k-mesh): from 6 s to 11 s (both of those: 4 steps) on 16 vCPUs, summing to 33 s.", "r²SCAN+rVV10 single point for the elastic constants, 8 runs (10 atoms): from 3 s (3×3×3 k-mesh) to 8 s (6×6×6 k-mesh) on 4 vCPUs (AMD EPYC), summing to 44 s.", "Together these used 22 vCPU-minutes."]}}